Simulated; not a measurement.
{"step": "CH3C(CH3)NCCH2* → CH3CCH3* + CH2CN*", "face": "η₂-CuAl(001)", "about": "Part of a network of reactions for the thermal atomic layer deposition of CuAl on itself. The slab was cut from the crystal at rev-vdW-DF2's lattice (a = 12.064, b = 4.085, c = 6.914 Å), and is 11.3 Å thick, with its lowest 70% of atoms held and Al and Cu outermost. That cell is monoclinic, with β = 124.9°. In rev-vdW-DF2 it had the lowest surface energy of 43 endings of 6 low-index faces that aren't polar, each in its smallest cell, at chemical potentials midway between those of the film's equilibria with its two neighbouring solids. In rev-vdW-DF2's tests of this slab with Cl, CO and an adatom, a finer k-mesh than the energies' moved an energy of adsorption by up to 0.02 eV (1.6%), a wider cell (where the site was the same) by 0.01 eV (1.1%), and more held layers by 0.05 eV (3.6%), where the percentages are of those energies' mean size. The film is taken to be this form of the crystal, though it may grow in another, or be amorphous.", "method": "Plane-wave PAW DFT in our DFT code. rev-vdW-DF2 made the structures and vibrations, from starts that learned potentials proposed, and r²SCAN+rVV10, optB88-vdW and RPBE are single points on those structures. optB88-vdW is close kin to rev-vdW-DF2, so their agreement shows little, and RPBE has no dispersion, so it binds large fragments too weakly. A star marks what is adsorbed. Each fragment is alone in its cell on a clean face, where a film that grows is crowded and rough. Energies are electronic, with no zero-point energy unless they say so. The slab is Al60Cu55, with its lowest 80 atoms held, in a cell of 1.23 nm² by 30 Å, with a dipole correction. Its k-mesh is 2×2 shifted for structures and 3×3 shifted for energies, which are extrapolated from a Gaussian smearing of 0.2 eV. Each energy had a search for lower electronic states. rev-vdW-DF2's also tested for a magnet, and the other methods have spin only where it found one. Wavenumbers are with the slab held still, so by the reduced mass the stretch of a bond to one of its atoms is too low, by up to about half where that atom is much the lighter. Reactants and products are each at their lowest found, and apart, from runs that aren't among those timed here. Atoms count as bonded within 1.22 times the sum of their covalent radii plus 0.1 Å, and hollows of different stacking aren't told apart.", "search": "The learned potential PET-MAD began 18 scans and 40 guesses with the bonds half made, and refined the lowest, which it also tried at 24 other places. Another learned potential climbed from 32 copies of the lowest tops. DFT tried 1 of the lowest paths, and a lower one may exist. Moves between sites and conformers are taken to be faster than the step. One calculator jumped between all these structures, which is the likely cause of any warning on its trajectory's energy.", "known_errors": ["Against 15 barriers of small molecules on Ru, Rh, Ir and NiAl, derived from measurements (three are those of functionals that match molecular beams, one of them RPBE), the mean absolute error was 0.41 eV (46% of the mean size) in rev-vdW-DF2, 0.50 (55%) in r²SCAN+rVV10, 0.35 (39%) in optB88-vdW and 0.16 (18%) in RPBE. On average rev-vdW-DF2 put the 7 from the gas 0.56 eV (77%) too low, the 5 splittings on the surface 0.29 eV (31%) too low and the 3 recombinations 0.28 eV (22%) too high. In rev-vdW-DF2, 29 differences between them of over 0.2 eV (0.87 on average) were 58% off, and 86% had the right sign. So rev-vdW-DF2 missed our pass mark (0.2 eV and 25%, with differences under 50% off and 85% right in sign). RPBE met it. Trends between faces are barely tested. No measured case had a halogen, a precursor or a large ligand, or was on Mo or a silicide.", "A random 162 steps were searched again on PET-MAD alone, about three times as hard and from another seed. In rev-vdW-DF2 its top was over 0.1 eV lower (about 14% of a typical barrier) in 24, and that much higher in 11. Only 10 of the lower ones were converged saddles that lead to the products, and those were at most 0.5 eV lower.", "As a test of the program alone, VASP made r²SCAN+rVV10 single points on the same structures for 1099 steps of smaller fragments without spin. Its barriers differed from our DFT code's by a mean 0.004 eV (0.6% of their mean size), and by at most 0.03."], "outcome": "The top is a saddle that was converged on DFT's forces, with a negative curvature along its mode. DFT relaxations from its two sides gave the structures before and after it. Those could stop at 0.05 eV/Å, so either may be a shelf and no true minimum.", "top_above_the_reactants_eV": {"rev-vdW-DF2": 1.13, "r²SCAN+rVV10": 1.04, "optB88-vdW": 1.06, "RPBE": 1.21, "range": "0.17 eV, 15% of their mean size (0.09 eV without RPBE)"}, "reaction_energy_eV": {"rev-vdW-DF2": -0.25, "r²SCAN+rVV10": -0.19, "optB88-vdW": -0.36, "RPBE": -0.3, "range": "0.17 eV, 62% of their mean size (0.17 eV without RPBE)", "signs": "agree"}, "rates": {"about": "By transition-state theory, at kT/h over the highest in free energy of the top and the two sides, with no tunnelling, diffusion or count of equivalent paths. Where two fragments meet, a constant is per site, and is to be multiplied by both coverages. The adsorbate's atoms vibrate harmonically on a rigid slab, with imaginary modes and those under 50 cm⁻¹ raised to that, which understates the entropy of what is loosely bound.", "°C": [200, 300, 400], "forward": {"rev-vdW-DF2_zero_point_change_to_the_top_eV": -0.13, "rev-vdW-DF2_prefactor_over_the_top_at_300_°C_per_s": "3.1e+12", "log10_rate_constant_per_s": {"rev-vdW-DF2": [1.8, 3.7, 5.1], "r²SCAN+rVV10": [2.8, 4.5, 5.8], "optB88-vdW": [2.5, 4.3, 5.6], "RPBE": [0.9, 3.0, 4.5], "range": [1.9, 1.5, 1.3], "range_without_RPBE": [1.0, 0.8, 0.7]}}, "backward": {"rev-vdW-DF2_zero_point_change_to_the_top_eV": -0.04, "rev-vdW-DF2_prefactor_over_the_top_at_300_°C_per_s": "8.9e+12", "log10_rate_constant_per_s": {"rev-vdW-DF2": [-1.3, 1.2, 3.0], "r²SCAN+rVV10": [0.2, 2.5, 4.1], "optB88-vdW": [-1.8, 0.8, 2.6], "RPBE": [-2.7, 0.1, 2.0], "range": [2.9, 2.4, 2.1], "range_without_RPBE": [2.0, 1.7, 1.5]}}}, "in_rev-vdW-DF2": {"apart": {"CH3C(CH3)NCCH2*": "C to 1 Al; N to 1 Al", "CH2CN*": "C to 1 Al; N to 1 Al", "CH3CCH3*": "C to 2 Al"}, "along_the_path": {"before": {"eV_against_the_top_on_the_structures_mesh": -0.73, "parting_N5–C6_Å": 1.47, "bonded": "C to 1 Al (×3); N to 1 Al"}, "top": {"eV_against_the_top_on_the_structures_mesh": 0.0, "parting_N5–C6_Å": 2.05, "bonded": "C to 1 Al (×2); N to 1 Al"}, "after": {"eV_against_the_top_on_the_structures_mesh": -0.93, "parting_N5–C6_Å": 4.4, "bonded": "C to 1 Al; N to 1 Al; C to 1 Al and 1 Cu"}}, "at_the_top": {"bonds_to_the_slab_Å": {"C1–Al(s)": [2.12], "N5–Al(s)": [1.98], "C6–Al(s)": [2.02]}, "own_bonds_Å": {"C1–C4": 1.4, "C4–N5": 1.22, "C6–C7": 1.5, "C6–C11": 1.5}, "bader_charge_e": -1.55, "bader_charges_e": {"C1": -0.4, "C4": 0.63, "N5": -1.39, "C6": -0.52, "C7": 0.01, "C11": 0.01}, "work_function_eV": {"clean": 4.09, "with_it": 3.8}, "moment_of_the_cell_μB": 0.66, "largest_move_of_a_slab_atom_Å": 0.36, "wavenumbers_cm-1": "347i 74 97 113 165 173 188 207 228 252 273 290 342 437 476 529 601 852 867 882 956 964 996 1020 1128 1161 1322 1333 1372 1397 1413 1417 1431 1852 2859 2888 2914 2931 2939 2948 2969 3006", "structure_Å": "C1 0.00 0.00 2.20; H2 -0.27 -0.85 2.84; H3 -0.60 0.89 2.43; C4 1.37 0.22 2.07; N5 2.55 -0.03 1.84; C6 3.32 -1.90 2.16; C7 4.65 -1.51 2.73; H8 5.33 -2.38 2.75; H9 4.57 -1.13 3.76; H10 5.14 -0.73 2.12; C11 2.36 -2.45 3.18; H12 2.76 -3.40 3.57; H13 2.24 -1.77 4.04; H14 1.37 -2.67 2.75; Al(s) -0.44 -0.62 0.21; Al(s) 2.90 0.89 0.13; Al(s) 3.10 -2.60 0.28"}}, "notes": ["The top's structure and vibrations were found without spin. Its single point has spin, which lowers it by 0.02 eV in rev-vdW-DF2."], "run_times": ["a search for a fragment's poses with the learned potential PET-MAD (129 atoms): 1,140 s on 16 vCPUs (AMD EPYC).", "a search for a step's saddles with the learned potential PET-MAD (129 atoms): 1,992 s on 16 vCPUs (Intel Xeon).", "rev-vdW-DF2 search for a saddle and its ends in our DFT code, with the learned potential PET-MAD choosing the steps (129 atoms): 796 s on 16 vCPUs (AMD EPYC).", "rev-vdW-DF2 relaxation of a slab in our DFT code (115 atoms): 109 s on 16 vCPUs (Intel Xeon).", "rev-vdW-DF2 single point on a slab in our DFT code, with a search for lower electronic states, 3 runs (115 to 129 atoms): 36 to 1,441 s each on 16 vCPUs (AMD EPYC, Intel Xeon).", "r²SCAN+rVV10 single point on a slab in our DFT code, with a search for lower electronic states (115 atoms): 228 s on 16 vCPUs (AMD EPYC).", "optB88-vdW single point on a slab in our DFT code, with a search for lower electronic states (115 atoms): 135 s on 16 vCPUs (Intel Xeon).", "RPBE single point on a slab in our DFT code, with a search for lower electronic states (115 atoms): 85 s on 16 vCPUs (AMD EPYC).", "searches for saddles and their ends with a learned potential, and not DFT (129 atoms): 30 s on one shared H100.", "r²SCAN+rVV10 single point on a slab in our DFT code, with a search for lower electronic states (129 atoms): 335 s on 32 vCPUs (AMD EPYC).", "optB88-vdW single point on a slab in our DFT code, with a search for lower electronic states (129 atoms): 254 s on 32 vCPUs (AMD EPYC).", "RPBE single point on a slab in our DFT code, with a search for lower electronic states (129 atoms): 445 s on 32 vCPUs (AMD EPYC).", "rev-vdW-DF2 force constants of an adsorbate by finite differences in our DFT code, 3 runs (129 atoms): 702 to 1,335 s each on 16 vCPUs (AMD EPYC, Intel Xeon)."]}